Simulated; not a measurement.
{"formula": "Sr17Ta10S42", "space_group": "P1", "property": "Bader charges", "method": {"name": "r²SCAN+rVV10, with Bader's analysis of the density", "program": "our DFT code", "known_error": "In our tests on over 100 crystals, our DFT code's and VASP's mean charges of an element differed by 0.01 e in the median, and by about 0.3 e at most, in perchlorates, where our DFT code's match a calculation with all the electrons."}, "notes": ["Sites are numbered by element in the order of the structure's list, and are given only where an element's atoms differ by 0.05 e or more.", "A Bader charge is not an oxidation state: in a salt it's usually smaller, and in an alloy it also counts how the atoms share the space.", "Our own script averages the atoms' charges, and gives any maximum of the density on a bond between two like atoms of a non-metal or metalloid to those atoms.", "The values leave out spin–orbit coupling.", "The remaining notes are on the crystal's structure and ground state.", "The gap in r²SCAN+rVV10 is typically 20 to 30% too narrow, by our tests."], "caution": "The crystal's structure or ground state is in some doubt; see the notes after the results.", "values": {"mean_charges_e": {"Sr": 1.56, "Ta": 2.14, "S": -1.14}, "charges_of_unlike_sites_e": {"Ta1": 2.22, "Ta2": 2.1, "Ta3": 2.2, "Ta4": 2.08, "Ta5": 2.1, "Ta6": 2.2, "Ta7": 2.09, "Ta8": 2.21, "Ta9": 2.09, "Ta10": 2.1, "S1": -1.14, "S2": -1.17, "S3": -1.11, "S4": -1.16, "S5": -1.16, "S6": -1.06, "S7": -1.17, "S8": -1.01, "S9": -1.26, "S10": -1.04, "S11": -1.08, "S12": -1.12, "S13": -1.2, "S14": -1.27, "S15": -1.09, "S16": -1.1, "S17": -1.11, "S18": -1.18, "S19": -1.11, "S20": -1.26, "S21": -1.1, "S22": -1.09, "S23": -1.15, "S24": -1.11, "S25": -1.26, "S26": -1.11, "S27": -1.16, "S28": -1.13, "S29": -1.14, "S30": -1.25, "S31": -1.09, "S32": -1.19, "S33": -1.17, "S34": -1.25, "S35": -1.13, "S36": -1.1, "S37": -1.18, "S38": -1.13, "S39": -1.08, "S40": -1.17, "S41": -1.05, "S42": -1.16}, "mean_basin_volumes_Å3": {"Sr": 18.9, "Ta": 13.3, "S": 31.3}}, "structure": {"cell": {"a": 12.15, "b": 12.211, "c": 12.19, "alpha": 96.24, "beta": 96.29, "gamma": 96.3}, "sites": [["Sr", "1a", 0, 0, 0], ["Sr", "1a", -0.0004, 0.1472, 0.3912], ["Sr", "1a", 0.0325, 0.6678, 0.8065], ["Sr", "1a", 0.2208, 0.6324, 0.1474], ["Sr", "1a", 0.2343, 0.7803, 0.5255], ["Sr", "1a", 0.3191, 0.4637, 0.7044], ["Sr", "1a", 0.3218, 0.3352, 0.3377], ["Sr", "1a", 0.3697, 0.0156, 0.1539], ["Sr", "1a", 0.5313, 0.4501, 0.0568], ["Sr", "1a", 0.5344, 0.0983, 0.8388], ["Sr", "1a", 0.5585, 0.966, 0.4731], ["Sr", "1a", 0.6568, 0.8088, 0.0425], ["Sr", "1a", 0.6701, 0.6832, 0.6856], ["Sr", "1a", 0.6832, 0.3239, 0.4737], ["Sr", "1a", 0.8537, 0.7736, 0.372], ["Sr", "1a", 0.8911, 0.4304, 0.1799], ["Sr", "1a", 0.903, 0.3027, 0.821], ["Ta", "1a", 0.1176, 0.8948, 0.2675], ["Ta", "1a", 0.1743, 0.2752, 0.9843], ["Ta", "1a", 0.2958, 0.0833, 0.4698], ["Ta", "1a", 0.3357, 0.773, 0.8271], ["Ta", "1a", 0.4965, 0.6135, 0.3268], ["Ta", "1a", 0.6178, 0.3962, 0.7715], ["Ta", "1a", 0.674, 0.1134, 0.1471], ["Ta", "1a", 0.8082, 0.5849, 0.959], ["Ta", "1a", 0.8375, 0.9521, 0.6503], ["Ta", "1a", 0.9941, 0.4512, 0.4861], ["S", "1a", 0.004, 0.2484, 0.0479], ["S", "1a", 0.071, 0.7131, 0.3112], ["S", "1a", 0.0779, 0.3857, 0.3385], ["S", "1a", 0.1146, 0.9682, 0.4746], ["S", "1a", 0.1212, 0.5705, 0.6052], ["S", "1a", 0.1462, 0.343, 0.8198], ["S", "1a", 0.1608, 0.85, 0.0857], ["S", "1a", 0.1893, 0.856, 0.7645], ["S", "1a", 0.1908, 0.1034, 0.2695], ["S", "1a", 0.2371, 0.1087, 0.9617], ["S", "1a", 0.2425, 0.2475, 0.5417], ["S", "1a", 0.2685, 0.6211, 0.9034], ["S", "1a", 0.2922, 0.4017, 0.1088], ["S", "1a", 0.3257, 0.8906, 0.3434], ["S", "1a", 0.3266, 0.5862, 0.3864], ["S", "1a", 0.3859, 0.0155, 0.6196], ["S", "1a", 0.4166, 0.7078, 0.6775], ["S", "1a", 0.4559, 0.8989, 0.9485], ["S", "1a", 0.4553, 0.3226, 0.8339], ["S", "1a", 0.4622, 0.1613, 0.3938], ["S", "1a", 0.4729, 0.6762, 0.1582], ["S", "1a", 0.5259, 0.1972, 0.0855], ["S", "1a", 0.5401, 0.4566, 0.608], ["S", "1a", 0.556, 0.4433, 0.3027], ["S", "1a", 0.6, 0.59, 0.8854], ["S", "1a", 0.6108, 0.9646, 0.2301], ["S", "1a", 0.6222, 0.7341, 0.4459], ["S", "1a", 0.6652, 0.9299, 0.7092], ["S", "1a", 0.6734, 0.2312, 0.6936], ["S", "1a", 0.733, 0.3788, 0.9629], ["S", "1a", 0.7484, 0.0477, 0.9941], ["S", "1a", 0.7638, 0.624, 0.1426], ["S", "1a", 0.7932, 0.2327, 0.2745], ["S", "1a", 0.8109, 0.5091, 0.7535], ["S", "1a", 0.8088, 0.011, 0.4791], ["S", "1a", 0.8422, 0.5265, 0.4177], ["S", "1a", 0.8482, 0.768, 0.916], ["S", "1a", 0.8972, 0.781, 0.6241], ["S", "1a", 0.9278, 0.3048, 0.5686], ["S", "1a", 0.9348, 0.9367, 0.2211], ["S", "1a", 0.9611, 0.0691, 0.7696], ["S", "1a", 0.9914, 0.5457, 1.0024]], "relaxed_in": "r²SCAN+rVV10", "starting_structure": "a calculated one from the Materials Project"}, "ground_state": {"method": "r²SCAN+rVV10", "program": "our DFT code", "energy_above_hull_meV_per_atom": 0, "magnetic_order": "none"}, "notes_on_the_results": {"notes": ["The remaining notes are on the crystal's structure and ground state.", "Learned potentials relaxed some other structures of this formula and put them higher, and DFT didn't calculate them, so one may still be lower."]}, "run_times": {"this_property": ["Our DFT code, r²SCAN+rVV10 single point with Bader charges (69 atoms, 3×3×3 k-mesh): 2.4 min on 16 vCPUs (AMD EPYC)."]}}